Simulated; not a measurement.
{"material": "amorphous Si₅₃Al₄₇ oxynitride with 25% N", "family": "silicate glasses and oxynitrides", "design": {"base": "Si", "second": "Al", "second_percent": 47, "third": null, "third_percent": 0, "fourth": null, "fourth_percent": 0, "nitrogen": 25}, "nominal_atomic_percent": {"Al": 18.3, "N": 15.27, "O": 45.8, "Si": 20.63}, "method": "One cell of this glass, which learned potentials quenched from the melt and DFT then relaxed. One cell's values scatter about the glass's. Springs kept the hot anions from pairing. So fast a quench leaves more disorder than a real glass has, and the composition may really crystallise or unmix. VASP then calculated the cells in r²SCAN+rVV10 at one k-point, without spin. A cell counts as relaxed if no force is over 0.15 eV/Å. A learned potential proposes how the ions follow a strain or a field, and directions in which it slides are pinned. That can leave one cell's modulus a fifth too high. The moduli are Voigt's averages, an upper bound. Neighbours are counted within 1.32 times the cation's usual distance to its three nearest anions, and their means are over the cations. The mean bond length averages each kind of bond's median. The formation energy is from the elements' crystals and molecules, whose runs had their own cutoff and k-meshes, with no correction. The electrons' responses are plain r²SCAN's. The spectrum is of independent electrons on a finer mesh, with the empty bands raised by HSE06's shift. Tauc's line is fitted where α is 30,000 to 200,000 per cm, and no gap is given where it ends well below the cells' lowest transitions. The index is at 633 nm, from ε∞ in a finite field, with that spectrum's dispersion.", "check_against_measurements": {"summary": "Against measurements on dense films and bulk glasses of oxides and oxynitrides, this method's mean error, and its root-mean-square error in a change, were: density 1% low and 5% (45 cases); Young's modulus 18% low and 21% (29 cases); index 1% high and 3% (34 cases); dielectric constant κ 3% low and 37% (76 cases); Tauc gap 13% low and 23% (31 cases, and 1 with no value). Over amorphous materials of all sorts, they were 1% high and 2% for 50 bond lengths, and 1% high and 13% for 53 coordination numbers. No formation energy or thermal conductivity was compared.", "properties": {"density": {"bar": "met", "least_change_taken_as_resolved": "12%"}, "Young's modulus": {"bar": "missed, with an error in a change of 21% (23% among films), against a bar of 11% and 64% for predicting no change", "least_change_taken_as_resolved": "26%"}, "refractive index": {"bar": "missed, with an error in a change of 4.1% among films, against a bar of 3.5% and 19% for predicting no change", "least_change_taken_as_resolved": "7%"}, "dielectric constant κ": {"bar": "missed, with an error in a change of 37% (45% among films), against a bar of 15% and 90% for predicting no change", "least_change_taken_as_resolved": "45%"}, "Tauc gap": {"bar": "missed, with an error in a change of 23%, against a bar of 9% and 39% for predicting no change", "least_change_taken_as_resolved": "26%"}, "mean bond length": {"bar": "missed, with an error in a change of 2.7% among films, against a bar of 2% and 22% for predicting no change", "least_change_taken_as_resolved": "4%"}, "mean coordination number": {"bar": "missed, with an error in a change of 13% (15% among films), against a bar of 10% and 69% for predicting no change", "least_change_taken_as_resolved": "17%"}}}, "atoms_in_the_cell": {"Al": 19, "N": 15, "O": 46, "Si": 20}, "density_g_per_cm3": 2.962, "youngs_modulus_gpa": 157.872, "mean_coordination": 4.231, "mean_bond_length_angstrom": 1.746, "formation_energy_ev_per_atom": -2.565, "static_dielectric_constant": 7.413, "refractive_index": 1.728, "tauc_gap_ev": 5.596, "bulk_modulus_gpa": 109.406, "shear_modulus_gpa": 62.672, "electronic_dielectric_constant": 2.934, "hse06_gap_between_levels_at_gamma_ev": 4.587, "failures": [], "structure_from_the_learned_potential": {"cubic_cell_side_angstrom": 10.448, "positions_angstrom": {"Al": [[3.643, 1.605, 8.399], [8.503, 0.119, 3.495], [5.68, 4.9, 2.153], [3.551, 4.044, 4.355], [5.028, 6.565, 4.73], [0.856, 9.155, 0.322], [5.418, 9.722, 3.544], [9.98, 4.726, 7.795], [7.044, 7.972, 7.349], [0.748, 1.959, 7.603], [8.103, 3.406, 0.903], [3.974, 0.041, 0.668], [1.832, 1.367, 4.793], [2.991, 7.546, 10.33], [2.691, 5.248, 1.662], [1.761, 6.363, 5.433], [0.887, 9.21, 3.833], [7.012, 9.409, 1.396], [9.532, 8.25, 5.646]], "N": [[4.018, 4.704, 2.779], [5.943, 9.405, 7.756], [6.903, 3.541, 2.234], [4.609, 2.415, 6.996], [9.773, 9.673, 9.789], [7.154, 6.701, 8.868], [1.987, 4.63, 4.963], [0.55, 8.933, 7.415], [5.656, 4.774, 8.37], [4.966, 10.437, 5.224], [8.606, 1.968, 10.264], [8.423, 3.761, 8.084], [2.145, 0.811, 7.744], [9.582, 1.109, 7.793], [0.974, 5.681, 2.272]], "O": [[1.648, 10.173, 5.349], [5.267, 10.014, 1.758], [3.14, 1.211, 1.566], [3.351, 8.961, 6.917], [6.399, 6.052, 3.661], [8.2, 6.994, 5.522], [5.403, 5.645, 0.551], [2.478, 5.207, 10.298], [8.653, 10.427, 1.699], [9.635, 9.593, 4.423], [3.203, 6.912, 4.492], [3.022, 2.711, 9.585], [9.944, 6.4, 8.288], [8.242, 1.744, 3.923], [4.291, 7.245, 9.24], [5.589, 7.71, 6.041], [9.651, 3.957, 1.267], [1.334, 7.649, 9.683], [1.571, 3.163, 1.842], [6.9, 1.429, 8.28], [3.174, 7.06, 1.61], [0.794, 2.381, 5.838], [9.003, 6.458, 3.113], [10.117, 4.829, 6.097], [1.087, 0.951, 3.266], [1.825, 6.651, 7.162], [2.713, 9.305, 0.253], [7.117, 9.526, 3.314], [4.703, 4.888, 5.66], [3.41, 2.181, 4.628], [8.582, 8.922, 7.155], [0.589, 0.726, 0.816], [7.178, 7.679, 1.028], [0.603, 7.627, 4.852], [4.663, 0.587, 9.502], [7.733, 4.944, 10.339], [2.518, 9.116, 3.156], [5.907, 2.563, 4.603], [0.324, 8.398, 2.0], [0.858, 3.646, 8.454], [7.918, 4.35, 4.637], [10.283, 3.552, 3.754], [4.91, 8.038, 3.432], [9.501, 6.732, 0.528], [6.968, 9.994, 10.177], [3.175, 4.576, 7.797]], "Si": [[1.975, 9.816, 6.92], [2.393, 4.095, 9.126], [4.839, 1.696, 5.453], [6.181, 0.112, 8.933], [0.546, 3.896, 5.158], [5.389, 6.128, 9.472], [9.673, 9.86, 8.108], [7.325, 4.866, 8.678], [0.318, 4.127, 2.332], [7.963, 6.693, 0.062], [7.291, 3.038, 3.812], [9.372, 0.566, 0.348], [4.601, 4.134, 7.163], [7.95, 5.934, 4.252], [3.347, 7.784, 3.081], [1.631, 1.534, 1.837], [8.373, 2.075, 8.568], [10.196, 6.813, 2.019], [4.897, 9.216, 6.471], [0.799, 7.35, 8.149]]}}, "structure_relaxed_by_dft": {"cubic_cell_side_angstrom": 10.424, "positions_angstrom": {"Al": [[3.639, 1.596, 8.385], [8.489, 0.121, 3.494], [5.676, 4.909, 2.146], [3.546, 4.025, 4.339], [5.0, 6.533, 4.708], [0.862, 9.145, 0.332], [5.407, 9.689, 3.527], [9.956, 4.726, 7.782], [7.043, 7.921, 7.279], [0.741, 1.951, 7.59], [8.091, 3.4, 0.893], [3.974, 0.043, 0.664], [1.816, 1.36, 4.791], [2.981, 7.525, 10.3], [2.685, 5.232, 1.656], [1.748, 6.344, 5.424], [0.886, 9.19, 3.827], [7.008, 9.386, 1.391], [9.519, 8.24, 5.648]], "N": [[4.017, 4.715, 2.776], [5.951, 9.366, 7.723], [6.903, 3.55, 2.237], [4.592, 2.395, 6.974], [9.761, 9.655, 9.773], [7.143, 6.68, 8.829], [1.986, 4.611, 4.956], [0.548, 8.906, 7.394], [5.641, 4.752, 8.339], [4.952, 10.397, 5.202], [8.587, 1.974, 10.225], [8.4, 3.753, 8.035], [2.139, 0.809, 7.73], [9.55, 1.103, 7.757], [0.973, 5.683, 2.272]], "O": [[1.651, 10.139, 5.336], [5.265, 9.985, 1.745], [3.145, 1.216, 1.563], [3.345, 8.924, 6.911], [6.384, 6.036, 3.652], [8.161, 6.988, 5.548], [5.388, 5.624, 0.532], [2.466, 5.204, 10.271], [8.635, 10.422, 1.7], [9.615, 9.576, 4.426], [3.182, 6.905, 4.489], [3.022, 2.704, 9.573], [9.902, 6.393, 8.287], [8.225, 1.742, 3.937], [4.276, 7.233, 9.202], [5.567, 7.667, 6.019], [9.644, 3.935, 1.256], [1.324, 7.635, 9.669], [1.588, 3.174, 1.861], [6.872, 1.432, 8.266], [3.162, 7.046, 1.598], [0.78, 2.376, 5.83], [8.98, 6.45, 3.127], [10.098, 4.847, 6.084], [1.072, 0.954, 3.261], [1.811, 6.619, 7.154], [2.713, 9.287, 0.251], [7.11, 9.493, 3.304], [4.692, 4.869, 5.639], [3.391, 2.168, 4.61], [8.569, 8.898, 7.147], [0.597, 0.74, 0.809], [7.154, 7.655, 1.022], [0.595, 7.604, 4.841], [4.655, 0.568, 9.474], [7.726, 4.927, 10.305], [2.514, 9.107, 3.143], [5.882, 2.561, 4.583], [0.318, 8.394, 2.008], [0.849, 3.634, 8.442], [7.886, 4.344, 4.661], [10.24, 3.555, 3.749], [4.9, 8.008, 3.414], [9.476, 6.715, 0.534], [6.979, 9.969, 10.149], [3.162, 4.558, 7.776]], "Si": [[1.975, 9.786, 6.911], [2.381, 4.082, 9.106], [4.825, 1.678, 5.431], [6.176, 0.094, 8.903], [0.539, 3.892, 5.15], [5.37, 6.111, 9.432], [9.649, 9.838, 8.094], [7.307, 4.848, 8.646], [0.32, 4.132, 2.333], [7.943, 6.678, 0.044], [7.275, 3.037, 3.813], [9.35, 0.576, 0.339], [4.587, 4.11, 7.139], [7.924, 5.929, 4.261], [3.333, 7.766, 3.07], [1.635, 1.539, 1.838], [8.348, 2.074, 8.529], [10.168, 6.809, 2.026], [4.889, 9.179, 6.454], [0.791, 7.332, 8.139]]}}, "run_times": ["melt and quench on the learned potential PET-MAD-S 1.6 (with VASP's single points, to correct its pressure), 6 runs (100 to 103 atoms): 3,246 to 6,123 s each on 4 vCPUs (AMD EPYC, Intel Xeon).", "r²SCAN+rVV10 relaxation in VASP, 6 runs (100 to 103 atoms): 180 to 487 s each on 16 vCPUs (AMD EPYC, Intel Xeon).", "r²SCAN response to a field in VASP, 4 runs (100 to 103 atoms): 414 to 1,197 s each on 16 vCPUs (AMD EPYC, Intel Xeon).", "r²SCAN+rVV10 force constants in VASP, 4 runs (100 to 103 atoms): 332 to 675 s each on 16 vCPUs (AMD EPYC, Intel Xeon).", "r²SCAN+rVV10 elastic constants in VASP, 6 runs (100 to 103 atoms): 463 to 1,079 s each on 16 vCPUs (AMD EPYC, Intel Xeon).", "HSE06 levels in VASP, 4 runs (100 to 103 atoms): 108 to 155 s each on 16 vCPUs (AMD EPYC).", "r²SCAN optical spectrum in VASP, 4 runs (100 to 103 atoms): 335 to 557 s each on 16 vCPUs (AMD EPYC)."]}